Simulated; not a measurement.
{"formula": "MgAg3", "space_group": "I4/mmm", "property": "Bader charges", "method": {"name": "r²SCAN, with Bader's analysis of the density", "program": "our DFT code", "known_error": "In our tests on over 100 crystals, our DFT code's and VASP's mean charges of an element differed by 0.01 e in the median, and by about 0.3 e at most, in perchlorates, where our DFT code's match a calculation with all the electrons."}, "notes": ["A Bader charge is not an oxidation state: in a salt it's usually smaller, and in an alloy it also counts how the atoms share the space.", "Our own script averages the atoms' charges, and gives any maximum of the density on a bond between two like atoms of a non-metal or metalloid to those atoms.", "Electrons between the atoms, as in an electride, count as an atom's unless the density has a maximum there."], "structure": {"cell": {"a": 4.123, "c": 8.214}, "sites": [["Mg", "2a", 0, 0, 0], ["Ag", "2b", 0, 0, 0.5], ["Ag", "4d", 0, 0.5, 0.25]], "relaxed_in": "r²SCAN", "starting_structure": "a calculated one from the Materials Project"}, "values": {"mean_charges_e": {"Mg": 1.57, "Ag": -0.52}, "mean_basin_volumes_Å3": {"Mg": 6.2, "Ag": 21.2}}, "ground_state": {"method": "r²SCAN", "program": "our DFT code", "energy_above_hull_meV_per_atom": 0, "magnetic_order": "none"}, "run_times": {"this_property": ["Our DFT code, r²SCAN single point with Bader charges (4 atoms, 3,200 k-points): 28 s on 4 vCPUs (Intel Xeon)."]}}